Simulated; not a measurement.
{"formula": "Ni2Pt6Ga", "space_group": "C2/m", "property": "relaxed structure and formation energy", "method": {"name": "r²SCAN", "program": "our DFT code", "known_error": "On magnetic metals in our tests, it missed measured formation enthalpies by 0.08 eV per atom and volumes by 2% on average. Its competing phases and elements may have used any of our builds. Put on one zero, their energies agreed within 0.13 meV per atom in nine of ten, but about one magnetic run in fifty ended in another state."}, "notes": ["A learned potential took the relaxation's first steps, and DFT finished it. No distortion of lower symmetry was looked for, except any that an order of spins or orbitals brings, so the crystal may be unstable against one.", "The values with spin–orbit coupling rest on a further run, with no atom moved and the spins started along c. All the others leave it out. In our tests on six compounds, our DFT code and VASP differed by 0.01 eV per atom on average in the coupling's effect on the formation energy.", "The hull is built from a list of measured and predicted phases of these elements, in the same method. Most of those were relaxed by a learned potential and then loosely by DFT, which in a few left the potential's cell as it was.", "In our tests the cohesive energies of 22 transition metals missed by 0.4 eV per atom on average, and a compound carries its elements' errors in proportion.", "The states at the Fermi level are averaged over about 0.1 eV.", "A label such as Pt1 counts that element's sites, in the structure's order.", "The formation energy is relative to ferromagnetic fcc Ni, fcc Pt and α-Ga.", "r²SCAN can give a metal moments that are too large, or that the real one lacks, and can choose the wrong order."], "structure": {"cell": {"a": 8.481, "b": 3.894, "c": 8.064, "beta": 105.42}, "sites": [["Ni", "4i", 0.3237, 0, 0.7689], ["Pt", "4i", 0.0057, 0, 0.3179], ["Pt", "4i", 0.3362, 0, 0.4466], ["Pt", "4i", 0.339, 0, 0.1004], ["Ga", "2a", 0, 0, 0]], "relaxed_in": "r²SCAN", "before_relaxation": {"source": "a calculated one from the Alexandria database", "space_group": "C2/m", "cell": {"a": 8.529, "b": 3.918, "c": 8.146, "beta": 105.58}, "sites": [["Ni", "4i", 0.3248, 0, 0.7715], ["Pt", "4i", 0.0036, 0, 0.3198], ["Pt", "4i", 0.3351, 0, 0.4454], ["Pt", "4i", 0.3382, 0, 0.103], ["Ga", "2a", 0, 0, 0]]}}, "values": {"formation_energy_eV_per_atom": -0.258, "energy_above_hull_meV_per_atom": 26, "cohesive_energy_eV_per_atom": 5.39, "band_gap_eV": 0.0, "states_at_fermi_level_per_eV_per_atom": 0.61, "unenhanced_sommerfeld_coefficient_mJ_per_K2_per_mol_of_atoms": 1.44, "density_g_per_cm3": 17.56, "volume_Å3_per_atom": 14.26, "magnetic_order": "ferromagnetic", "kind_of_order_is_decided_in_this_method": true, "net_moment_μB_per_formula_unit": 2.68, "formation_energy_with_spin_orbit_eV_per_atom": -0.239, "band_gap_with_spin_orbit_eV": 0.0, "states_at_fermi_level_with_spin_orbit_per_eV_per_atom": 0.66, "dimensions_of_bonding": 3, "is_polar": false, "nearest_neighbours_Å": {"Pt–Ga": 2.55, "Ni–Pt": 2.63}, "neighbours": {"Ni": "10 Pt at 2.63 to 2.77 Å and 2 Ga at 2.83 Å [cuboctahedron]", "Pt1": "1 Ga at 2.55 Å, 3 Ni (2 at 2.63 and 1 at 2.69 Å) and 8 Pt at 2.72 to 2.96 Å [cuboctahedron]", "Pt2": "3 Ni (1 at 2.63 and 2 at 2.72 Å) and 9 Pt at 2.68 to 2.80 Å [cuboctahedron]", "Pt3": "3 Ga (2 at 2.63 and 1 at 2.77 Å), 4 Ni (1 at 2.64, 2 at 2.75 and 1 at 2.77 Å) and 5 Pt (2 at 2.72, 2 at 2.75 and 1 at 2.80 Å) [cuboctahedron]", "Ga": "8 Pt (2 at 2.55, 4 at 2.63 and 2 at 2.77 Å) and 4 Ni at 2.83 Å [cuboctahedron]"}, "shortest_distances_of_other_pairs_Å": {"Ni–Ni": 3.89, "Ga–Ga": 3.89}, "lowest_mixture_of_other_formulas": [{"formula": "Pt3Ga", "space_group": "P4/mbm", "share_of_atoms": 0.444, "formation_energy_eV_per_atom": -0.48, "structure_is_from": "the Materials Project"}, {"formula": "NiPt2", "space_group": "I4/mmm", "share_of_atoms": 0.333, "formation_energy_eV_per_atom": -0.125, "structure_is_from": "Alexandria"}, {"formula": "NiPt", "space_group": "P4/mmm", "share_of_atoms": 0.222, "formation_energy_eV_per_atom": -0.132, "structure_is_from": "the Materials Project"}], "energy_above_that_mixture_meV_per_atom": 26}, "notes_on_the_results": {"notes": ["Another structure of this formula, one from Alexandria in space group P4_2/mnm, lies 9 meV per atom below the crystal. That structure has a formation energy of −0.267 eV per atom and 14.1 Å³ per atom, and is listed with 18 atoms in its primitive cell. On its own mesh of k-points, that structure's gap is zero in r²SCAN."]}, "run_times": {"relaxation_and_ground_state": ["The learned potential PET-OMat, first guess at the structure, which DFT may not use (9 atoms): 12 s on 4 vCPUs (AMD EPYC).", "Our DFT code, r²SCAN single point, 2 runs (9 atoms): 16 s (72 k-points, spin-polarised) and 17 s (384 k-points, light settings) on 4 vCPUs (AMD EPYC).", "Our DFT code, r²SCAN single point, 17 runs (spin-polarised): from 10 s (9 atoms, 384 k-points, light settings) to 82 s (36 atoms, 144 k-points, light settings) on 16 vCPUs, summing to 7.0 min.", "Our DFT code, r²SCAN relaxation, 2 runs (spin-polarised, 5 steps): 18 s (9 atoms, 300 k-points) and 37 s (18 atoms, 160 k-points) on 16 vCPUs (AMD EPYC).", "Our DFT code, r²SCAN single point with band energies (9 atoms, 784 k-points, bands at 432 k-points, spin-polarised): 40 s on 16 vCPUs (AMD EPYC).", "Our DFT code, r²SCAN single point with density of states (9 atoms, 192 k-points, 1,536-point k-mesh for the density of states, spin-polarised): 15 s on 16 vCPUs (AMD EPYC).", "Our DFT code, r²SCAN+SOC single point with density of states (9 atoms, 192 k-points, 1,536-point k-mesh for the density of states): 56 s on 16 vCPUs (AMD EPYC).", "Together these used 2.6 vCPU-hours."]}}